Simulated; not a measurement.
{"formula": "Ni2Pd2Pt5", "space_group": "C2/m", "property": "magnetic ground state among collinear orders", "method": {"name": "r²SCAN", "program": "dft", "known_error": "On metals of V to Ni other than oxides and halides in our tests, it told rightly whether a magnet has a net moment or is an antiferromagnet in 82 of 96, made strong magnets' net moments 14% too large on average, and gave moments to 13 of 22 that have no magnetic order. Its competing phases and elements may have used any of our builds. Put on one zero, their energies agreed within 0.13 meV per atom in nine of ten, but about one magnetic run in fifty ended in another state."}, "notes": ["The moments are spins alone, and a site's is that within a sphere whose radius is about 0.4 of its atom's shortest bond.", "A label such as Pt1 counts that element's sites, in the structure's order.", "The values with spin–orbit coupling rest on a further run, with no atom moved and the spins started along c. All the others leave it out.", "Moments that are too large can reverse the polarisation's sign, as they do in iron.", "In our tests r²SCAN made most magnetic metals' net moments too large, a few by over half. A weak moment can be several times too large, and even a large one may not be real."], "caution": "Some of these results are doubtful; see the notes after them.", "values": {"magnetic_order": "ferromagnetic", "kind_of_order_is_decided_in_this_method": true, "net_moment_μB_per_formula_unit": 3.92, "magnetisation_T": 0.35, "site_moments_μB": {"Ni": 1.16, "Pd": 0.23, "Pt1": 0.24, "Pt2": 0.32, "Pt3": 0.22}, "spin_polarisation_at_fermi_level_percent": -28, "with_spin_orbit": {"sizes_of_spin_moments_μB": {"Ni": 1.1, "Pd": 0.2, "Pt": 0.22}, "net_spin_moment_μB_per_formula_unit": 3.53}, "without_it_on_the_same_k_points": {"sizes_of_spin_moments_μB": {"Ni": 1.14, "Pd": 0.22, "Pt": 0.25}, "net_spin_moment_μB_per_formula_unit": 3.78}, "list_of_orders": [{"order": "parallel spins", "energy_meV_per_magnetic_atom": 0}, {"order": "spins opposed in none of the Ni–Ni pairs at 2.74 Å, none at 3.90 Å and all at 6.02 Å", "energy_meV_per_magnetic_atom": 13.5}, {"order": "spins opposed in 1/4 of the Ni–Ni pairs at 2.74 Å, half at 3.90 Å and half at 6.02 Å", "energy_meV_per_magnetic_atom": 29}, {"order": "spins opposed in none of the Ni–Ni pairs at 2.74 Å, all at 3.90 Å and all at 6.02 Å", "energy_meV_per_magnetic_atom": 30}, {"order": "spins opposed in all of the Ni–Ni pairs at 2.74 Å, none at 3.90 Å and none at 6.02 Å", "energy_meV_per_magnetic_atom": 41}]}, "structure": {"cell": {"a": 11.694, "b": 3.863, "c": 6.065, "beta": 109.13}, "sites": [["Ni", "4i", 0.3334, 0, 1.0017], ["Pd", "4i", 0.2218, 0, 0.3231], ["Pt", "2a", 0, 0, 0], ["Pt", "4i", 0.1172, 0, 0.6846], ["Pt", "4i", 0.4467, 0, 0.6733]], "relaxed_in": "r²SCAN", "starting_structure": "a calculated one from the Alexandria database"}, "ground_state": {"method": "r²SCAN", "program": "dft", "energy_above_hull_meV_per_atom": 40}, "notes_on_the_results": {"notes": ["By their coarse meshes of k-points, the list's energies can be several meV off.", "The polarisation is averaged over about 0.1 eV, and is negative since it favours the minority spin.", "This is the lowest state found from 15 collinear starts. The list's distances and energies, per Ni, are from rougher runs with fewer k-points, on the structure relaxed from parallel spins. With the two compared states relaxed and with the full k-points, the best other state lies 13.6 meV per Ni higher. The list leaves out further states, from +31 up."]}}